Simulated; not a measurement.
{"material": "amorphous As₂₀Te₆₀S₁₃Se₇", "family": "infrared chalcogenide glasses", "design": {"base": "Te", "second": "S", "second_percent": 13, "third": "Se", "third_percent": 7, "fourth": "As", "fourth_percent": 20}, "nominal_atomic_percent": {"As": 20.0, "S": 13.0, "Se": 7.0, "Te": 60.0}, "method": "One cell of this glass, which learned potentials quenched from the melt and DFT then relaxed. One cell's values scatter about the glass's. The melts were cooled under a load, which was chosen to bring six trial glasses near their measured densities. So fast a quench leaves more disorder than a real glass has, and the composition may really crystallise or unmix. VASP then calculated the cells in r²SCAN+rVV10 at one k-point, without spin. A cell counts as relaxed if no force is over 0.15 eV/Å. A learned potential proposes how the ions follow a strain or a field, and directions in which it slides are pinned. That can leave one cell's modulus a fifth too high. The moduli are Voigt's averages, an upper bound. Neighbours are counted within 0.4 Å of the sum of their covalent radii but not across four-membered rings, and their means are over the atoms. The mean bond length averages each kind of bond's median. The formation energy is from the elements' crystals and molecules, whose runs had their own cutoff and k-meshes, with no correction. The electrons' responses are plain r²SCAN's. The spectrum is of independent electrons on a finer mesh, with the empty bands raised by HSE06's shift. Tauc's line is fitted where α is 100,000 to 400,000 per cm. The index is at 1550 nm, from that spectrum alone. The index leaves out the defects' absorption, below the Tauc gap or under 0.25 eV in r²SCAN. A nearly gapless cell's index can be a fifth from the others'.", "check_against_measurements": {"summary": "Against measurements on chalcogenide films and glasses, this method's mean error, and its root-mean-square error in a change, were: density 3% low and 4% (32 cases, and 1 with no value); Young's modulus 14% low and 20% (32 cases); index 7% high and 11% (18 cases); dielectric constant κ 4% high and 24% (8 cases, and 2 with no value); Tauc gap 22% low and 29% (27 cases). Over amorphous materials of all sorts, they were 1% high and 2% for 50 bond lengths, and 1% high and 13% for 53 coordination numbers. Between like materials the Tauc gap did no better than predicting no change. There were too few cases to judge dielectric constant κ. No formation energy or thermal conductivity was compared.", "properties": {"density": {"bar": "met", "least_change_taken_as_resolved": "10%"}, "Young's modulus": {"bar": "missed, with an error in a change of 20%, against a bar of 13% and 44% for predicting no change", "least_change_taken_as_resolved": "22%"}, "refractive index": {"bar": "missed, with an error in a change of 11%, against a bar of 3.5% and 22% for predicting no change", "least_change_taken_as_resolved": "13%"}, "mean bond length": {"bar": "missed, with an error in a change of 2.7% among films, against a bar of 2% and 22% for predicting no change", "least_change_taken_as_resolved": "4%"}, "mean coordination number": {"bar": "missed, with an error in a change of 13% (15% among films), against a bar of 10% and 69% for predicting no change", "least_change_taken_as_resolved": "17%"}}, "failed": {"Tauc gap, between like materials": "an error in a change of 29%, against a bar of 9% and 24% for predicting no change"}}, "atoms_in_the_cell": {"As": 20, "S": 13, "Se": 7, "Te": 60}, "density_g_per_cm3": 5.079, "mean_coordination": 2.36, "mean_bond_length_angstrom": 2.623, "formation_energy_ev_per_atom": 0.075, "failures": ["It gave no elastic constants. The learned potential, which proposes the ions' moves, kept sliding into other minima."], "structure_from_the_learned_potential": {"cubic_cell_side_angstrom": 14.738, "positions_angstrom": {"As": [[12.001, 13.308, 11.759], [0.925, 8.423, 0.763], [3.572, 10.324, 13.991], [11.361, 4.088, 10.748], [4.191, 11.651, 2.34], [1.667, 1.669, 6.008], [14.153, 14.392, 8.032], [14.13, 3.479, 3.808], [11.861, 0.791, 2.94], [11.058, 10.074, 10.965], [13.602, 7.106, 5.312], [13.911, 2.723, 12.751], [8.596, 3.715, 4.046], [11.367, 4.498, 14.177], [5.264, 3.849, 12.177], [10.007, 12.0, 4.853], [9.559, 9.416, 8.037], [6.569, 3.873, 6.542], [2.815, 2.797, 2.967], [12.175, 12.859, 8.111]], "S": [[3.155, 8.418, 0.475], [11.387, 8.566, 9.334], [13.604, 4.377, 14.279], [1.643, 11.47, 13.982], [9.679, 11.499, 8.792], [12.112, 3.057, 2.877], [11.563, 11.917, 3.22], [0.688, 2.204, 2.431], [2.535, 3.57, 5.085], [11.04, 5.746, 12.282], [7.115, 2.287, 5.008], [12.815, 11.513, 10.611], [7.878, 5.361, 5.469]], "Se": [[1.69, 2.583, 8.242], [14.009, 2.024, 5.762], [7.291, 1.135, 11.533], [14.174, 5.737, 7.324], [10.753, 9.897, 5.85], [11.271, 6.533, 5.395], [13.727, 3.866, 10.591]], "Te": [[5.659, 12.001, 8.125], [9.213, 0.583, 2.905], [3.224, 5.053, 1.702], [7.014, 4.232, 1.853], [14.491, 7.489, 10.019], [6.858, 14.686, 13.848], [13.644, 12.95, 4.022], [14.662, 14.692, 10.613], [6.981, 10.276, 6.297], [7.874, 3.518, 12.441], [3.965, 1.816, 9.071], [4.877, 14.526, 5.039], [5.535, 12.631, 12.373], [7.618, 6.284, 9.367], [8.162, 2.982, 8.499], [13.685, 9.574, 6.426], [2.116, 11.359, 9.4], [2.686, 13.779, 2.291], [6.504, 12.854, 2.09], [8.456, 8.717, 12.728], [10.474, 2.853, 6.958], [9.671, 12.458, 12.806], [10.982, 14.142, 6.087], [1.307, 12.896, 7.112], [12.285, 8.803, 13.14], [2.145, 6.071, 9.987], [10.952, 2.032, 12.349], [8.269, 8.321, 3.7], [5.069, 6.186, 13.304], [0.461, 9.125, 12.152], [9.455, 9.872, 1.624], [14.415, 0.013, 14.442], [7.829, 6.396, 14.193], [14.699, 12.131, 1.502], [3.338, 9.318, 11.535], [7.792, 12.251, 10.646], [4.015, 8.315, 4.311], [5.984, 7.327, 2.526], [1.722, 9.199, 6.868], [4.667, 1.509, 14.636], [5.51, 7.989, 6.641], [10.759, 6.124, 1.529], [7.252, 10.844, 0.271], [0.694, 6.27, 2.298], [0.747, 9.832, 2.981], [7.042, 8.773, 10.325], [1.927, 6.417, 6.8], [12.65, 7.946, 2.367], [2.536, 13.843, 10.697], [2.927, 13.989, 14.216], [11.179, 5.435, 7.718], [1.902, 2.906, 12.84], [8.648, 2.233, 0.648], [5.251, 4.434, 9.568], [12.172, 11.224, 14.508], [3.84, 11.957, 4.932], [11.085, 14.689, 9.673], [11.76, 0.021, 0.396], [7.027, 13.973, 6.81], [2.044, 5.639, 12.811]]}}, "structure_relaxed_by_dft": {"cubic_cell_side_angstrom": 14.903, "positions_angstrom": {"As": [[12.251, 13.597, 11.515], [0.731, 8.839, 0.853], [3.49, 10.616, 14.451], [11.615, 3.94, 10.903], [4.505, 12.015, 2.607], [2.325, 1.478, 5.866], [13.734, 14.199, 7.576], [0.071, 3.646, 3.993], [12.47, 1.456, 2.864], [11.071, 10.177, 11.003], [13.341, 7.082, 5.434], [14.285, 2.757, 12.946], [8.797, 4.035, 4.227], [11.676, 4.353, 14.335], [5.442, 4.076, 12.547], [9.764, 11.774, 4.566], [9.278, 9.022, 8.51], [6.413, 3.778, 6.414], [3.145, 3.059, 2.662], [11.916, 12.555, 8.162]], "S": [[2.909, 8.533, 0.357], [11.23, 8.382, 9.6], [13.927, 4.352, 14.511], [1.619, 11.764, 14.407], [9.459, 11.139, 9.249], [12.832, 3.687, 3.293], [11.375, 11.906, 3.013], [0.997, 2.446, 2.296], [3.131, 3.43, 4.951], [11.235, 5.561, 12.436], [7.288, 2.425, 4.802], [12.876, 11.69, 10.258], [7.689, 5.461, 5.668]], "Se": [[2.455, 2.269, 8.191], [14.825, 1.875, 5.667], [7.393, 1.387, 11.565], [14.257, 5.959, 7.466], [10.512, 9.903, 5.926], [11.012, 6.554, 5.743], [13.976, 3.889, 10.764]], "Te": [[5.522, 11.87, 8.719], [9.856, 1.171, 3.133], [3.097, 5.508, 1.742], [7.263, 4.465, 1.891], [14.766, 7.948, 10.238], [7.001, 14.792, 13.617], [13.152, 13.32, 3.942], [14.551, 0.249, 9.892], [6.871, 10.238, 6.886], [8.027, 3.653, 12.724], [3.874, 0.615, 9.438], [5.852, 14.514, 5.46], [4.91, 12.718, 12.282], [7.852, 5.721, 9.51], [7.974, 2.721, 8.378], [13.196, 9.708, 6.174], [1.693, 11.312, 8.792], [3.112, 14.213, 2.698], [6.882, 13.017, 2.165], [8.758, 8.766, 12.75], [10.354, 2.875, 7.0], [10.129, 12.533, 12.828], [10.388, 13.963, 5.978], [1.035, 13.062, 6.758], [12.773, 8.999, 13.026], [2.244, 6.539, 10.259], [11.233, 1.805, 12.526], [8.193, 8.348, 3.829], [5.417, 6.427, 13.684], [0.54, 9.88, 12.19], [9.482, 9.656, 1.674], [14.686, 0.214, 14.539], [8.08, 6.499, 14.53], [14.715, 12.516, 1.754], [3.627, 10.12, 11.765], [7.332, 11.954, 10.925], [4.096, 8.39, 4.497], [5.91, 7.289, 2.64], [1.347, 9.436, 6.471], [5.387, 1.5, 0.27], [5.284, 7.937, 6.919], [10.956, 6.004, 1.415], [7.407, 10.965, 0.388], [0.439, 6.636, 2.319], [0.959, 10.332, 3.03], [7.27, 8.335, 10.473], [1.653, 6.68, 6.572], [12.528, 8.044, 2.385], [1.915, 13.784, 10.657], [3.178, 14.734, 14.873], [11.132, 5.338, 8.035], [2.004, 3.027, 12.901], [8.91, 2.423, 0.757], [5.328, 4.67, 9.936], [11.954, 11.224, 14.518], [4.192, 12.346, 5.253], [10.862, 14.593, 9.496], [12.088, 0.409, 0.324], [7.784, 13.482, 7.256], [2.172, 5.76, 12.926]]}}, "run_times": ["melt and quench on a learned NEP in LAMMPS, and an anneal on PET-MAD-S 1.6, 6 runs (100 atoms): 980 to 1,162 s each on 4 vCPUs (AMD EPYC).", "r²SCAN+rVV10 relaxation in VASP, 6 runs (100 atoms): 1,180 to 3,755 s each on 16 vCPUs (AMD EPYC, Intel Xeon).", "a step, with no result, 4 runs: 71 to 140 s each on 16 vCPUs (AMD EPYC, Intel Xeon).", "r²SCAN+rVV10 elastic constants in VASP, 5 runs (100 atoms): 1,324 to 2,497 s each on 16 vCPUs (AMD EPYC, Intel Xeon).", "HSE06 levels in VASP, 4 runs (100 atoms): 161 to 260 s each on 16 vCPUs (AMD EPYC).", "r²SCAN optical spectrum in VASP, 4 runs (100 atoms): 549 to 1,106 s each on 16 vCPUs (AMD EPYC, Intel Xeon).", "r²SCAN+rVV10 elastic constants in VASP, with no result: 282 s on 16 vCPUs (AMD EPYC)."]}